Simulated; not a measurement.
{"formula": "TiNb2Mn", "space_group": "I4/mmm", "property": "Bader charges", "method": {"name": "r²SCAN, with Bader's analysis of the density", "program": "our DFT code", "known_error": "In our tests on over 100 crystals, our DFT code's and VASP's mean charges of an element differed by 0.01 e in the median, and by about 0.3 e at most, in perchlorates, where our DFT code's match a calculation with all the electrons."}, "notes": ["Sites are numbered by element in the order of the structure's list, and are given only where an element's atoms differ by 0.05 e or more.", "A Bader charge is not an oxidation state: in a salt it's usually smaller, and in an alloy it also counts how the atoms share the space.", "Our own script averages the atoms' charges, and gives any maximum of the density on a bond between two like atoms of a non-metal or metalloid to those atoms.", "Electrons between the atoms, as in an electride, count as an atom's unless the density has a maximum there."], "values": {"mean_charges_e": {"Ti": 1.11, "Nb": -0.05, "Mn": -1.01}, "charges_of_unlike_sites_e": {"Nb1": -0.3, "Nb2": 0.2}, "mean_basin_volumes_Å3": {"Ti": 10.7, "Nb": 18.2, "Mn": 15.9}}, "structure": {"cell": {"a": 4.327, "c": 13.447}, "sites": [["Ti", "4e", 0, 0, 0.1439], ["Nb", "4c", 0, 0.5, 0], ["Nb", "4e", 0, 0, 0.3619], ["Mn", "4d", 0, 0.5, 0.25]], "relaxed_in": "r²SCAN", "starting_structure": "a calculated one from the Alexandria database"}, "ground_state": {"method": "r²SCAN", "program": "our DFT code", "energy_above_hull_meV_per_atom": 87, "magnetic_order": "none"}, "run_times": {"this_property": ["Our DFT code, r²SCAN single point with Bader charges (8 atoms, 800 k-points): 31 s on 4 vCPUs (AMD EPYC)."]}}